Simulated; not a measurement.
{"property": "hyperfine couplings of a paramagnetic defect, as ESR and ENDOR would see them", "host": "α-Al₂O₃", "formula": "Al2O3", "defect": "F on a site of O next to Ge on a site of Al", "symbol": "F_O–Ge_Al", "charge": 1, "spin_S": "1/2", "method": "Every coupling is calculated by DFT, and not measured, in the plane-wave PAW program VASP 6.6.1 (a patched build), with the tensors as in Szász, Hornos, Marsman and Gali (Phys. Rev. B 88, 075202). Each is under its method's name: the screened hybrid HSE06; DD-PBE0, an unscreened hybrid with a share of 1/ε∞ = 0.322 of exact exchange (with ε∞ from r²SCAN in our DFT code); the meta-GGA r²SCAN; or the GGA PBEsol. With less exact exchange a trapped carrier tends to spread further. The cell has 190 sites, on r²SCAN's lattice from our DFT code, with the Γ point alone, a cutoff of 400 eV and the PAW files Al_GW, F, Ge_d_GW and O. The starting structure and the spin came from an earlier search over sites, shapes and spins, in r²SCAN and HSE06 in our DFT code. HSE06 relaxed it at that spin, aiming at forces under 0.05 eV/Å. Each method was then made self-consistent at that one structure and spin, from HSE06's orbitals. The contact term includes VASP's perturbative term for the core's polarisation at F and O, which VASP finds with a GGA's potential in every method. It leaves out the frozen core's polarisation at Al and Ge. The calculation is scalar-relativistic, with no spin–orbit coupling, and so has no g shift and no orbital term. It has no vibrations either. Nuclear spins, moments and abundances are from EasySpin's table, after Stone (IAEA INDC(NDS)-0658 and 0650).", "lab_check": "For nuclei other than transition-metal guests' own, the method passed its check against 73 measured couplings of 45 centres: HSE06's median error in a coupling's size was 7%, with 65 within 30%. DD-PBE0's was 7%, r²SCAN's 10% and PBEsol's 19%. HSE06's median error in 16 measured quadrupole couplings' sizes was 8%, and 58 of 71 centres had the point group of their source's model. Signs weren't checked, and many of the measured values were read from abstracts or from others' tables. Another 8 measured centres have no finished calculation.", "known_error": "In tests in HSE06 on a few centres, the largest coupling of the atom with the most spin changed by up to 7% in a cell twice as large (5 centres, in SiC, AlN, Si₃N₄ and HfO₂), by up to 3% with a higher cutoff and finer grids (9 centres), and by under 1% when relaxed further (10). In the first two of those tests, weaker couplings changed by up to 11% and 6%. All of those were at the Γ point. For five more centres in smaller cells of InGaZnO₄, In₂O₃ and ZnO, three of them at a mean-value point, the higher cutoff and finer grids changed none by over 4%. In narrower gaps the spin reaches further, and the errors are larger: for Se⁺ in Si, in PBEsol, 512 sites on a mesh changed the nearest Si's coupling by about 20%, and a weaker one by over a factor of two. Each PAW file was tested on a few small radicals or free ions, against all-electron X2C in PySCF in the same functional, with the coupling's operator by our own code. Each isotope below has VASP's error in a for the worst test with s-like spin, and for the worst with pure p or d spin, whose a comes from polarisation alone, where there was such a test. Those errors are percentages of the all-electron HSE06 value, and a positive one lies on the side away from zero. With p or d spin, much of r²SCAN's and PBEsol's difference from HSE06 in a is this error in the core's treatment, so b and the atoms' spins compare the functionals more fairly. The field gradients weren't tested in that way. Quadrupole couplings of B, Zn, Ga, Ge and In may be somewhat off. Searching 61 defects again, with three times the random moves, found a lower state at 7 of their 183 stable charges (4%).", "definitions": "Couplings are for H = S·A·I, with the state's whole spin S, and include the sign of the isotope's magnetic moment. The isotropic part a is the contact term. The axial part b is half of the dipolar principal value of largest size, so an axial tensor has a + 2b along its axis and a − b across it. At g = 2, 28.0 MHz splits a line by 1 mT. Vzz is the electric field gradient's principal value of largest size, and η is |Vxx − Vyy|/|Vzz|. In the methods other than HSE06, b and Vzz are from the principal values whose axes lie nearest to HSE06's. An atom's spin is the net spin, in electrons, of all the space that is nearer to it than to any other atom, so a vacancy's is shared among its neighbours. The parts by angular momentum are those within its PAW sphere, which misses much of a diffuse orbital and can take in some of a neighbour's. Places are in Å from the defect's middle. They and the axes are in the Cartesian frame of the primitive cell below. A small v is a vacancy.", "notes": ["In the search this charge was never the lowest, at any Fermi level in the gap, so it would be seen only out of equilibrium, as after light or irradiation.", "The quadrupole coupling of Al may be somewhat too small, through its PAW file."], "structure_in_HSE06": {"in_words": "One Ge lies on a 6-fold site of Al, with 5 O at 1.88 to 2.13 Å and 1 F at 2.30 Å. One F lies 0.31 Å from a 4-fold site of O, with 3 Al at 1.82 to 2.12 Å, 1 Ge at 2.30 Å and 1 O at 2.35 Å. Those two atoms are 2.30 Å apart.", "atoms_as_element_x_y_z_spin": ["Ge 0.55 0.90 -0.47 0.45", "F -0.55 -0.90 0.47 0.09", "Al 0.52 -2.11 1.30 0.00", "O 1.17 2.07 -1.80 0.02", "O 2.23 0.69 0.36 0.11", "O -0.31 2.38 0.37 0.12", "Al -2.00 -0.66 1.76 0.00", "O 1.23 -0.51 -1.85 0.08", "Al -2.01 -0.62 -1.03 0.00", "O -1.05 0.73 -1.86 0.09", "O -2.68 -1.88 0.37 0.00", "O -1.01 -2.01 2.56 0.00", "O -2.60 0.61 0.35 0.00"]}, "spin_on_all_atoms_by_element": {"HSE06": {"Al": 0.01, "F": 0.09, "Ge": 0.45, "O": 0.45}, "DD-PBE0": {"Al": 0.01, "F": 0.1, "Ge": 0.45, "O": 0.45}, "r²SCAN": {"Al": 0.01, "F": 0.09, "Ge": 0.44, "O": 0.45}, "PBEsol": {"Al": 0.02, "F": 0.09, "Ge": 0.41, "O": 0.48}}, "isotopes": {"⁷³Ge": {"I": "9/2", "γ/2π_MHz/T": -1.49, "Q_barn": -0.19, "natural_abundance_percent": 7.73, "tests_on_radicals": {"with s-like spin": {"all_electron_a_in_HSE06_MHz": -209, "VASP's_error_percent": {"HSE06": -3, "r²SCAN": -4, "PBEsol": 0}}, "with pure p spin": {"all_electron_a_in_HSE06_MHz": -60.2, "VASP's_error_percent": {"HSE06": -12, "r²SCAN": -18, "PBEsol": 1}}, "VASP's_error_in_b_in_HSE06_percent": -1}}, "¹⁹F": {"I": "1/2", "γ/2π_MHz/T": 40.078, "natural_abundance_percent": 100.0, "tests_on_radicals": {"with s-like spin": {"all_electron_a_in_HSE06_MHz": 999, "VASP's_error_percent": {"HSE06": -1, "r²SCAN": 7, "PBEsol": 0}}, "with pure p spin": {"all_electron_a_in_HSE06_MHz": 153, "VASP's_error_percent": {"HSE06": 32, "r²SCAN": 205, "PBEsol": 59}}, "VASP's_error_in_b_in_HSE06_percent": 1}}, "¹⁷O": {"I": "5/2", "γ/2π_MHz/T": -5.774, "Q_barn": -0.0256, "natural_abundance_percent": 0.038, "tests_on_radicals": {"with s-like spin": {"all_electron_a_in_HSE06_MHz": -275, "VASP's_error_percent": {"HSE06": 3, "r²SCAN": 15, "PBEsol": 6}}, "with pure p spin": {"all_electron_a_in_HSE06_MHz": -58.8, "VASP's_error_percent": {"HSE06": 5, "r²SCAN": 69, "PBEsol": 19}}, "VASP's_error_in_b_in_HSE06_percent": 2}}, "²⁷Al": {"I": "5/2", "γ/2π_MHz/T": 11.103, "Q_barn": 0.1466, "natural_abundance_percent": 100.0, "tests_on_radicals": {"with s-like spin": {"all_electron_a_in_HSE06_MHz": 640, "VASP's_error_percent": {"HSE06": -1, "r²SCAN": -5, "PBEsol": 0}}, "with pure p spin": {"all_electron_a_in_HSE06_MHz": -118, "VASP's_error_percent": {"HSE06": 4, "r²SCAN": 11, "PBEsol": -4}}, "VASP's_error_in_b_in_HSE06_percent": 0}}}, "about_the_shells": "No symmetry was imposed on the runs. The approximate point group has those of the crystal's operations that keep the nearby atoms within 0.07 Å (0.2 Å in a flexible network, if its bonds match), and the main spins and their couplings within 15%, in HSE06 or on a mesh if one was run. Spins and tensors are averaged over it, since the supercell and its k-point often have less symmetry than the defect. Where they split like nuclei by more than that, the group found is too low. A shell is the nuclei of one element that lie about as far from the defect's middle and whose principal values match within about 5% of the largest, by symmetry or by chance. Its values are their mean, and its place, neighbours and axis are those of one of them. Only the defect's own atoms, those with the most spin and the most strongly coupled are given, and none that lies nearly as close to the defect's image in the next cell. The values are for one frozen structure, whose spin can be gathered on fewer atoms than ESR finds. A real centre that hops or tunnels between like distortions shows their average, and one on another of the host's sites may differ.", "approximate_point_group": "C1", "shells": [{"nucleus": "⁷³Ge", "count": 1, "role": "the defect's own and the one with the most spin in HSE06", "place_Å": "0.55 0.90 -0.47", "neighbours": "5 O at 1.88 to 2.13 Å", "spin_on_each_atom": {"HSE06": 0.445, "DD-PBE0": 0.451, "r²SCAN": 0.443, "PBEsol": 0.408}, "spin_in_its_sphere_in_HSE06": {"s": 0.338, "p": 0.096, "d": 0.003}, "isotropic_a_MHz": {"HSE06": -1261, "DD-PBE0": -1284, "r²SCAN": -1229, "PBEsol": -1171}, "axial_b_MHz": {"HSE06": -12.3, "DD-PBE0": -12.9, "r²SCAN": -12.4, "PBEsol": -9.8}, "principal_values_in_HSE06_MHz": [-1286, -1249, -1249], "axis_of_b_in_HSE06": "0.54 0.73 -0.42", "quadrupole_coupling_eQVzz/h_MHz": {"HSE06": 23.6, "DD-PBE0": 25.8, "r²SCAN": 24.1, "PBEsol": 15.0}, "η_in_HSE06": 0.77}, {"nucleus": "¹⁹F", "count": 1, "role": "the defect's own", "place_Å": "-0.55 -0.90 0.47", "from_the_nearest_atom_with_the_most_spin_Å": 2.3, "neighbours": "3 Al at 1.82 to 2.12 Å", "spin_on_each_atom": {"HSE06": 0.093, "DD-PBE0": 0.095, "r²SCAN": 0.093, "PBEsol": 0.09}, "spin_in_its_sphere_in_HSE06": {"s": 0.009, "p": 0.043}, "isotropic_a_MHz": {"HSE06": 877, "DD-PBE0": 904, "r²SCAN": 894, "PBEsol": 795}, "core's_part_of_a_in_HSE06_MHz": -58.9, "axial_b_MHz": {"HSE06": 107, "DD-PBE0": 109, "r²SCAN": 111, "PBEsol": 103}, "principal_values_in_HSE06_MHz": [1092, 770, 769], "axis_of_b_in_HSE06": "0.48 0.81 -0.32"}, {"nucleus": "¹⁷O", "count": 1, "place_Å": "-0.31 2.38 0.37", "from_the_nearest_atom_with_the_most_spin_Å": 1.91, "neighbours": "3 Al at 1.86 to 1.96 Å and 1 Ge at 1.91 Å", "spin_on_each_atom": {"HSE06": 0.117, "DD-PBE0": 0.117, "r²SCAN": 0.117, "PBEsol": 0.118}, "spin_in_its_sphere_in_HSE06": {"s": 0.012, "p": 0.093}, "isotropic_a_MHz": {"HSE06": -105, "DD-PBE0": -108, "r²SCAN": -108, "PBEsol": -97.2}, "core's_part_of_a_in_HSE06_MHz": 14.9, "axial_b_MHz": {"HSE06": -19.9, "DD-PBE0": -20.0, "r²SCAN": -20.1, "PBEsol": -19.2}, "principal_values_in_HSE06_MHz": [-145, -85.6, -85.4], "axis_of_b_in_HSE06": "-0.32 0.93 0.19", "quadrupole_coupling_eQVzz/h_MHz": {"HSE06": -3.05, "DD-PBE0": -3.07, "r²SCAN": -3.01, "PBEsol": -2.91}, "η_in_HSE06": 0.9}, {"nucleus": "¹⁷O", "count": 1, "place_Å": "2.23 0.69 0.36", "from_the_nearest_atom_with_the_most_spin_Å": 1.89, "neighbours": "3 Al at 1.85 to 1.99 Å and 1 Ge at 1.89 Å", "spin_on_each_atom": {"HSE06": 0.11, "DD-PBE0": 0.11, "r²SCAN": 0.111, "PBEsol": 0.112}, "spin_in_its_sphere_in_HSE06": {"s": 0.011, "p": 0.088}, "isotropic_a_MHz": {"HSE06": -95.2, "DD-PBE0": -97.5, "r²SCAN": -97.6, "PBEsol": -88.9}, "core's_part_of_a_in_HSE06_MHz": 14.2, "axial_b_MHz": {"HSE06": -18.9, "DD-PBE0": -19.0, "r²SCAN": -19.2, "PBEsol": -18.4}, "principal_values_in_HSE06_MHz": [-133, -76.4, -76.3], "axis_of_b_in_HSE06": "0.99 0.03 0.16", "quadrupole_coupling_eQVzz/h_MHz": {"HSE06": 3.28, "DD-PBE0": 3.3, "r²SCAN": 3.16, "PBEsol": 3.05}, "η_in_HSE06": 0.88}, {"nucleus": "¹⁷O", "count": 1, "place_Å": "-1.05 0.73 -1.86", "from_the_nearest_atom_with_the_most_spin_Å": 2.13, "neighbours": "3 Al at 1.85 to 1.98 Å and 1 Ge at 2.13 Å", "spin_on_each_atom": {"HSE06": 0.088, "DD-PBE0": 0.088, "r²SCAN": 0.089, "PBEsol": 0.092}, "spin_in_its_sphere_in_HSE06": {"s": 0.008, "p": 0.069}, "isotropic_a_MHz": {"HSE06": -71.1, "DD-PBE0": -73.2, "r²SCAN": -73.8, "PBEsol": -64.5}, "core's_part_of_a_in_HSE06_MHz": 11.1, "axial_b_MHz": {"HSE06": -14.6, "DD-PBE0": -14.6, "r²SCAN": -14.8, "PBEsol": -14.5}, "principal_values_in_HSE06_MHz": [-100, -56.6, -56.5], "axis_of_b_in_HSE06": "0.56 0.04 0.83", "quadrupole_coupling_eQVzz/h_MHz": {"HSE06": 2.48, "DD-PBE0": 2.49, "r²SCAN": 2.39, "PBEsol": 2.33}, "η_in_HSE06": 0.34}, {"nucleus": "¹⁷O", "count": 1, "place_Å": "1.23 -0.51 -1.85", "from_the_nearest_atom_with_the_most_spin_Å": 2.09, "neighbours": "3 Al at 1.86 to 1.98 Å and 1 Ge at 2.09 Å", "spin_on_each_atom": {"HSE06": 0.08, "DD-PBE0": 0.079, "r²SCAN": 0.08, "PBEsol": 0.085}, "spin_in_its_sphere_in_HSE06": {"s": 0.007, "p": 0.063}, "isotropic_a_MHz": {"HSE06": -56.5, "DD-PBE0": -58.1, "r²SCAN": -59.2, "PBEsol": -51.9}, "core's_part_of_a_in_HSE06_MHz": 10.3, "axial_b_MHz": {"HSE06": -13.5, "DD-PBE0": -13.5, "r²SCAN": -13.7, "PBEsol": -13.6}, "principal_values_in_HSE06_MHz": [-83.5, -43.1, -42.9], "axis_of_b_in_HSE06": "-0.47 0.39 0.79", "quadrupole_coupling_eQVzz/h_MHz": {"HSE06": 2.65, "DD-PBE0": 2.66, "r²SCAN": 2.52, "PBEsol": 2.43}, "η_in_HSE06": 0.48}, {"nucleus": "¹⁷O", "count": 1, "place_Å": "1.17 2.07 -1.80", "from_the_nearest_atom_with_the_most_spin_Å": 1.88, "neighbours": "1 Ge at 1.88 Å and 3 Al at 1.89 to 2.05 Å", "spin_on_each_atom": {"HSE06": 0.016, "DD-PBE0": 0.015, "r²SCAN": 0.014, "PBEsol": 0.02}, "spin_in_its_sphere_in_HSE06": {"s": 0.001, "p": 0.013}, "isotropic_a_MHz": {"HSE06": -8.49, "DD-PBE0": -8.0, "r²SCAN": -7.42, "PBEsol": -11.2}, "core's_part_of_a_in_HSE06_MHz": 2.23, "axial_b_MHz": {"HSE06": -3.41, "DD-PBE0": -3.32, "r²SCAN": -3.12, "PBEsol": -3.76}, "principal_values_in_HSE06_MHz": [-15.3, -5.12, -5.04], "axis_of_b_in_HSE06": "-0.22 -0.65 0.72", "quadrupole_coupling_eQVzz/h_MHz": {"HSE06": 3.04, "DD-PBE0": 3.05, "r²SCAN": 2.93, "PBEsol": 2.85}, "η_in_HSE06": 0.92}, {"nucleus": "²⁷Al", "count": 1, "place_Å": "-1.94 2.15 -2.66", "from_the_nearest_atom_with_the_most_spin_Å": 3.55, "neighbours": "6 O at 1.86 to 1.97 Å", "spin_on_each_atom": {"HSE06": 0.003, "DD-PBE0": 0.003, "r²SCAN": 0.003, "PBEsol": 0.004}, "spin_in_its_sphere_in_HSE06": {"s": 0.001, "p": 0.001, "d": 0.001}, "isotropic_a_MHz": {"HSE06": 7.79, "DD-PBE0": 7.35, "r²SCAN": 7.72, "PBEsol": 9.51}, "axial_b_MHz": {"HSE06": 0.9, "DD-PBE0": 0.89, "r²SCAN": 0.89, "PBEsol": 0.92}, "principal_values_in_HSE06_MHz": [9.59, 7.05, 6.74], "axis_of_b_in_HSE06": "-0.42 0.85 -0.31", "quadrupole_coupling_eQVzz/h_MHz": {"HSE06": 2.08, "DD-PBE0": 2.11, "r²SCAN": 1.96, "PBEsol": 1.96}, "η_in_HSE06": 0.6}], "agreement_between_methods": {"about": "Each is against HSE06. The overlap is 1 − Σ|s − s′|/Σ(|s| + |s′|) over all atoms, and is 1 where their spins are the same. The counts and the mean are over the shells above that have a principal value of 5 MHz or more in HSE06, and the mean is of the changes' sizes, in the principal value whose axis lies nearest to that of HSE06's largest.", "DD-PBE0": {"overlap_of_the_atoms'_spins": 0.99, "shells_with_the_same_sign_of_a": "8 of 8", "same_strongest_shell": true, "mean_change_in_the_largest_principal_value_percent": 3}, "r²SCAN": {"overlap_of_the_atoms'_spins": 0.99, "shells_with_the_same_sign_of_a": "8 of 8", "same_strongest_shell": true, "mean_change_in_the_largest_principal_value_percent": 3}, "PBEsol": {"overlap_of_the_atoms'_spins": 0.96, "shells_with_the_same_sign_of_a": "8 of 8", "same_strongest_shell": true, "mean_change_in_the_largest_principal_value_percent": 10}}, "host_crystal": {"space_group": "R-3c", "primitive_cell_Å": ["-4.7596 0.0000 0.0000", "2.3798 -4.1219 0.0000", "-2.3798 1.3740 4.3321"], "supercell_matrix": [[-2, -3, -1], [0, 2, -1], [3, 0, -1]], "nearest_image_Å": 12.7}, "run_times": ["a rough start in PBEsol or PBEsol+U, an HSE06 relaxation, and the couplings in HSE06 and then in the three other methods, in VASP (190 atoms): 3,746 s on 16 vCPUs (AMD EPYC)."]}